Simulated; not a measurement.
{"formula": "Ta6GaSb", "space_group": "Pm-3", "property": "Bader charges", "method": {"name": "r²SCAN, with Bader's analysis of the density", "program": "our DFT code", "known_error": "In our tests on over 100 crystals, our DFT code's and VASP's mean charges of an element differed by 0.01 e in the median, and by about 0.3 e at most, in perchlorates, where our DFT code's match a calculation with all the electrons."}, "notes": ["A Bader charge is not an oxidation state: in a salt it's usually smaller, and in an alloy it also counts how the atoms share the space.", "Our own script averages the atoms' charges, and gives any maximum of the density on a bond between two like atoms of a non-metal or metalloid to those atoms.", "Electrons between the atoms, as in an electride, count as an atom's unless the density has a maximum there.", "The values leave out spin–orbit coupling."], "structure": {"cell": {"a": 5.223}, "sites": [["Ta", "6f", 0.2487, 0, 0.5], ["Ga", "1a", 0, 0, 0], ["Sb", "1b", 0.5, 0.5, 0.5]], "relaxed_in": "r²SCAN", "starting_structure": "a calculated one, made by putting other elements into a structure from the Materials Project or the Crystallography Open Database and relaxing it with the learned potential PET-OMat"}, "values": {"mean_charges_e": {"Ta": 0.31, "Ga": -0.73, "Sb": -1.14}, "mean_basin_volumes_Å3": {"Ta": 17.2, "Ga": 17.1, "Sb": 21.9}}, "ground_state": {"method": "r²SCAN", "program": "our DFT code", "energy_above_hull_meV_per_atom": 76, "magnetic_order": "none"}, "run_times": {"this_property": ["Our DFT code, r²SCAN single point with Bader charges (8 atoms, 686 k-points): 41 s on 4 vCPUs (Intel Xeon)."]}}